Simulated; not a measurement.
{"property": "capture of carriers at a defect's level", "host": "wurtzite AlN", "formula": "AlN", "space_group": "P6_3mc", "defect": "Ti on a site of Al", "symbol": "Ti_Al", "level": "(+1/0)", "series": ["Capture at the levels of Ti_Al in wurtzite AlN", "Capture at the (+1/0) level of Ti_Al in wurtzite AlN, alone and with a neighbouring defect", "Capture at the (+1/0) level of defects on a site of Al in wurtzite AlN", "Capture at the (+1/0) level of Ti on a cation's site, in several hosts"], "method": "Every value is calculated by DFT, and not measured, in our plane-wave PAW DFT code. Each is under its method's name: the screened hybrid HSE06; DD-r²SCAN, which is r²SCAN with a share of 1/ε∞ = 0.236 of unscreened exact exchange; the middle-range hybrid HISS; or plain r²SCAN, whose gap is too narrow. The cell has 160 sites, on r²SCAN's lattice, with one mean-value k-point and smooth cutoffs centred on 480 eV (HSE06 and HISS) and 510 eV (DD-r²SCAN and r²SCAN). Each charge's start came from a search of many sites, shapes and spins in r²SCAN and HSE06, on an earlier build. HSE06 relaxed those starts. To find two states that a downhill path joins, one charge's structure is then given the other charge and relaxed. Each method relaxed both states at those spins, and followed each along the line through the minima, with closed shells kept unpolarised. Lower electronic states were searched for at both minima's structures, and not at the other points. The points take a looser SCF tolerance than the default, which moved a test's energy by under 0.2 meV. Where the carrier leaves its orbital on the defect, the difference of the two curves is extended as a straight line. Levels have Kumagai and Oba's correction (Phys. Rev. B 89, 195205), and count from that method's own band edges. The ions beyond the cell are added, as a second vibration that a point charge displaces, to the relaxation energies, Huang–Rhys factors, light, barriers and cross-sections. Cross-sections follow Alkauskas, Yan and Van de Walle (Phys. Rev. B 90, 075202), on each method's anharmonic curves. All take HSE06's electron–phonon coupling with the bands within 26 meV of the edge, uncorrected for the cell's charge, and a point charge's Sommerfeld factor at HSE06's harmonic mean mass. That analysis is by our own code. There is no spin–orbit coupling, dispersion term, vibrational entropy or narrowing of the gap by vibrations.", "lab_check": {"result": "This kind missed most of the marks that were set before it was compared with measurements. Only its levels passed. The figures are HSE06's, mostly for Si, Ge and GaN, and no gate oxide or silicon nitride was checked.", "levels": "Passed in HSE06 and DD-r²SCAN, and missed in the other two. 55 of 57 were found, and missed by 0.13 eV on average (10% of the gap), and by up to 0.67. DD-r²SCAN's missed by 0.13, HISS's by 0.18 and r²SCAN's by 0.28. Differences within a host missed by 0.14 eV, which is 90% of their mean size, though those over 0.2 eV had the right sign in 93% of pairs. The only three in oxides (Ga₂O₃ and ZnO) were all about 0.4 eV too shallow (34 to 71% of their depth). HSE06's gaps of GaN and AlN are 8% too narrow, and the other hybrids' 5 to 16% too wide. Oxides' gaps may be further off.", "relaxation_energies": "Missed. 20 were too large by 0.17 eV on average (53% of the measured mean), as an offset and not a factor, and the other hybrids' were larger still. In GaN about 0.07 eV of that comes from how the measured ones are defined. Changes within a host were good to 28%, and those over 0.1 eV had the right sign in 96% of pairs. Ten phonon energies were 37% too low, largely as they leave out the ions beyond the cell.", "light": "Missed. All 16 energies were too low, by 0.45 eV on average (17%; DD-r²SCAN's missed by 12% and HISS's by 11%) and by up to 1.3 in ZnO, though changes over 0.2 eV within a host all had the right sign. Ten widths in GaN were within 11% on average, but their order was unreliable.", "cross_sections": "Missed badly. 30 of 44 got a value. The 16 that release under three times their relaxation energy were off by a median factor of 10, and by up to 10⁵. The other 14 were off by a median factor of about 6,000, and by up to 10¹⁰ or more, nearly all too low, as were all 7 at attractive centres.", "barriers": "Missed. The cross-sections' own had a value for only 11, which missed by 0.02 eV on average, or as much as their size. Of the 16 classical barriers on the curves, 8 were under 0.1 eV, and the rest were 0.12 to 2.3 eV. So a high barrier or a small cross-section here doesn't show that the real capture is slow."}, "known_error": "A random sample, of 69 levels of 25 defects, was repeated in HSE06 in a cell about twice as large, at one k-point. In gaps over 2 eV the levels moved by 0.3% of the gap on average, the relaxation energies by 1.5% of their mean and the barriers by 5% of theirs. In narrower gaps those were 1.3%, 7% and 27%, the last mostly in a few cases. Cross-sections typically moved under twofold, but at worst by over 10⁵ (in Ge). By the later, fuller set of those repeats, about one in nine distances between the minima, and one in seven Huang–Rhys factors, moved by 10% or more. Searching 26 crossings in all coordinates changed their barriers by about 20% of their mean, and lowered 5 by over 0.1 eV. In a small cell, VASP's HSE06 repeated 172 sums of the two relaxation energies to 0.3% of their mean in the wider gaps, and to 0.5% in the narrower. In one more it ended in another electronic state, and was 55% higher. A barrier that rests on an extended curve is rough. Searching 61 defects again, with three times the random moves, found a lower state at 7 of their 183 stable charges (4%).", "definitions": "Q is the mass-weighted distance along the straight line from the higher charge's minimum (x = 0) to the lower's (x = 1). A charge's relaxation energy is its energy at the other's structure above its own minimum. Its phonon energy is from the cell's curvature along Q about that minimum, and its Huang–Rhys factor counts the phonons in its relaxation. A barrier on the curves is the least classical energy at which the two states meet, with the carrier at its band's edge. Tunnelling or a crossing off the line can make a real activation energy far lower, and a repulsive centre's field adds to it. Marcus's is (released − λ)²/4λ, for the mean relaxation energy λ, where the two are within twofold. A capture is inverted if it releases more than the final charge's relaxation energy. Light's energies are vertical ones, between the level and that band's edge. They're given where they lie in the gap and both charges keep the carrier on the defect, and don't show that it glows. A width is at half height, for a Gaussian. It takes one vibration along the line for all those in the cell, and so is narrower than they would give wherever soft and stiff ones both take part. A cross-section is for direct capture by many phonons alone, into one final structure, and is the coefficient over √(3kT/m), with the density-of-states mass. It leaves out capture through excited or hydrogen-like states, other vibrations, Auger capture and light, so a real one can be far larger. The carrier is taken to be in its band, though many oxides trap holes by themselves. A host's atom between the sites, with an empty site beside it, has sometimes just swung aside by about 1 Å, with its bonds whole. A small v is a vacancy.", "band_gap_eV": {"HSE06": 5.59, "DD-r²SCAN": 6.65, "HISS": 6.62, "r²SCAN": 4.91}, "level_above_valence_band_eV": {"HSE06": 3.55, "DD-r²SCAN": 3.92, "HISS": 3.68, "r²SCAN": 3.24}, "distance_between_the_minima_u½Å": {"HSE06": 1.02, "DD-r²SCAN": 1.04, "HISS": 1.03, "r²SCAN": 1.03}, "longest_move_of_an_atom_Å": {"HSE06": 0.1, "DD-r²SCAN": 0.1, "HISS": 0.1, "r²SCAN": 0.09}, "part_of_each_relaxation_energy_from_ions_beyond_the_cell_eV": 0.2, "states": [{"charge": 1, "net_spin_μB": 0, "structure_in_HSE06": "One Ti lies on a 4-fold site of Al, with 4 N at 1.91 to 1.92 Å.", "relaxation_energy_eV": {"HSE06": 0.87, "DD-r²SCAN": 0.91, "HISS": 0.96, "r²SCAN": 0.8}, "phonon_energy_meV": {"HSE06": 76, "DD-r²SCAN": 78, "HISS": 81, "r²SCAN": 72}, "Huang_Rhys_factor": {"HSE06": 11.0, "DD-r²SCAN": 11.0, "HISS": 11.0, "r²SCAN": 10.0}}, {"charge": 0, "net_spin_μB": 1, "structure_in_HSE06": "One Ti lies on a 4-fold site of Al, with 4 N at 1.96 to 2.06 Å.", "relaxation_energy_eV": {"HSE06": 0.86, "DD-r²SCAN": 0.91, "HISS": 0.96, "r²SCAN": 0.79}, "phonon_energy_meV": {"HSE06": 71, "DD-r²SCAN": 72, "HISS": 75, "r²SCAN": 67}, "Huang_Rhys_factor": {"HSE06": 11.0, "DD-r²SCAN": 12.0, "HISS": 12.0, "r²SCAN": 11.0}}], "electron_capture": {"reaction": "Ti_Al(+1) + e⁻ → Ti_Al(0)", "centre": "attractive", "energy_released_eV": {"HSE06": 2.04, "DD-r²SCAN": 2.72, "HISS": 2.94, "r²SCAN": 1.67}, "barrier_rests_on_an_extended_curve_in": "HSE06, DD-r²SCAN, HISS and r²SCAN", "Marcus's_barrier_eV": {"HSE06": 0.4, "DD-r²SCAN": 0.9, "HISS": 1.02, "r²SCAN": 0.24}, "emitted_light_eV": {"HSE06": 1.18, "DD-r²SCAN": 1.81, "HISS": 1.98, "r²SCAN": 0.88}, "its_width_at_0_K_eV": {"HSE06": 0.63, "DD-r²SCAN": 0.65, "HISS": 0.68, "r²SCAN": 0.59}, "absorbed_light_that_frees_the_carrier_eV": {"HSE06": 2.91, "DD-r²SCAN": 3.64, "HISS": 3.9, "r²SCAN": 2.47}, "doubts_on_the_cross_section": "An attractive centre often captures much faster through its hydrogen-like states.", "direct_multiphonon_cross_section_at_300_K_cm²": {"HSE06": 5.1e-19, "DD-r²SCAN": 8.7e-22, "HISS": 2.9e-22, "r²SCAN": 5.1e-18}, "its_range_among_the_hybrids_in_decades": 3.2, "in_HSE06": {"coupling_eV_per_u½Å": 0.0047, "coupling_taken_at": "Ti_Al(0)", "Sommerfeld_factor_at_300_K": 11.0, "coefficient_at_300_K_cm³_per_s": 1.1e-11, "cross_section_cm²": {"150 K": 7.7e-19, "450 K": 6e-19}, "its_activation_energy_near_300_K_eV": 0.0}}, "hole_capture": {"reaction": "Ti_Al(0) + h⁺ → Ti_Al(+1)", "centre": "neutral", "energy_released_eV": {"HSE06": 3.55, "DD-r²SCAN": 3.92, "HISS": 3.68, "r²SCAN": 3.24}, "barrier_on_the_curves_eV": {"DD-r²SCAN": "over 2.5"}, "Marcus's_barrier_eV": {"HSE06": 2.09, "DD-r²SCAN": 2.49, "HISS": 1.92, "r²SCAN": 1.87}, "emitted_light_eV": {"HSE06": 2.68, "DD-r²SCAN": 3.01, "HISS": 2.72, "r²SCAN": 2.43}, "its_width_at_0_K_eV": {"HSE06": 0.62, "DD-r²SCAN": 0.63, "HISS": 0.66, "r²SCAN": 0.59}, "absorbed_light_that_frees_the_carrier_eV": {"HSE06": 4.41, "DD-r²SCAN": 4.84, "HISS": 4.64, "r²SCAN": 4.02}, "doubts_on_the_cross_section": "In HSE06 the capture releases over three times its relaxation energy, where one vibration gives far too little, and other routes usually take over. The coupling along the line is very weak, as it is where symmetry forbids it, so other vibrations, or a band just past the edge, may carry the capture. The coupling is that of one of several orbitals of nearly the same energy, so the carrier's own may differ.", "direct_multiphonon_cross_section_at_300_K_cm²": {"HSE06": "under 1e-24", "DD-r²SCAN": "under 1e-24", "HISS": "under 1e-24", "r²SCAN": "under 1e-24"}, "in_HSE06": {"coupling_eV_per_u½Å": 0.0013, "coupling_taken_at": "Ti_Al(+1)", "Sommerfeld_factor_at_300_K": 1.0}}, "agreement_between_methods": {"the_level_lies": {"in the gap's upper half": "HSE06, DD-r²SCAN, HISS and r²SCAN"}, "the_lower_barrier_on_the_curves_is": {"the electron's": "HSE06, DD-r²SCAN, HISS and r²SCAN"}, "the_electron's_capture_is": {"inverted": "HSE06, DD-r²SCAN, HISS and r²SCAN"}, "the_hole's_capture_is": {"inverted": "HSE06, DD-r²SCAN, HISS and r²SCAN"}, "range_of_λ_among_the_hybrids_as_percent_of_its_mean": 11}, "atoms_in_HSE06": {"orbital_that_takes_the_carrier": "By Löwdin's projections at x = 0.5 and one k-point, which can make like atoms differ, it has 82% on Ti1 (mostly d), and 0% on the half of the atoms that is furthest from the defect.", "bonds_and_near_distances_that_change_most_Å_from_+1_to_0": ["N4–Ti1 1.920 → 2.058", "N3–Ti1 1.908 → 2.001", "N2–Ti1 1.907 → 1.999", "Al1–N4 1.927 → 1.873", "N1–Ti1 1.907 → 1.960", "Al2–N3 1.917 → 1.864"], "columns": "atom | place at x = 0, in Å from the defect's middle | move to x = 1, in Å | moments at x = 0 and 1, in μB | Bader charges likewise", "nearest_atoms": ["Ti1 | 0.00 0.00 0.00 | -0.03 0.01 -0.06 | 0.00 0.82 | 2.12 1.84", "Al1 | -1.58 0.91 2.54 | 0.02 -0.01 0.00 | 0.00 0.01 | 2.48 2.48", "Al2 | 1.58 -2.72 0.05 | -0.01 -0.01 0.00 | 0.00 0.01 | 2.48 2.48"]}, "curves_in_HSE06": {"columns": "x | Q in u½Å | the cell's energy in eV above its own minimum, of Ti_Al(+1) | of Ti_Al(0). Brackets mark a point that the curve leaves out, as one charge's electrons are changing their state there or before it, and a dash one that wasn't obtained.", "points": ["-1.74 | -1.78 | 2.620 | –", "-1.31 | -1.34 | 1.417 | –", "-0.88 | -0.90 | 0.616 | (2.400)", "-0.45 | -0.46 | 0.151 | 1.409", "0.00 | 0.00 | 0.000 | 0.659", "0.25 | 0.26 | 0.044 | 0.366", "0.50 | 0.51 | 0.174 | 0.160", "0.75 | 0.77 | 0.383 | 0.039", "1.47 | 1.50 | 1.382 | 0.134", "2.00 | 2.04 | 2.450 | 0.589", "2.55 | 2.61 | 3.835 | 1.387", "3.16 | 3.23 | 5.594 | 2.586"]}, "host_crystal": {"primitive_cell_Å": ["3.1071 0.0000 0.0000", "-1.5536 2.6908 0.0000", "0.0000 0.0000 4.9789"], "supercell_matrix": [[-4, 0, 0], [1, -2, 2], [2, 5, 0]], "nearest_image_Å": 12.4, "means_over_directions_in_r²SCAN": {"optical_permittivity": 4.24, "static_permittivity": 8.23, "mean_longitudinal_optical_phonon_meV": 113}, "masses_of_one_band_and_valley_in_HSE06": {"electron": {"density_of_states": 0.3, "harmonic_mean": 0.3}, "hole": {"density_of_states": 1.6, "harmonic_mean": 0.64}}}, "run_times": ["HSE06 relaxation and search for lower electronic states in our DFT code, 3 runs (160 atoms): 16 to 29 s each on one H100.", "HSE06 in our DFT code: both charges' relaxations, the points of both curves, and the searches for lower electronic states (160 atoms): 164 s on one H100.", "HSE06 relaxation of the perfect supercell, and band edges in the primitive cell, in our DFT code (160 atoms): 16 s on one H200.", "HSE06 electron–phonon couplings with the band edges in our DFT code (160 atoms): 98 s on one H100.", "DD-r²SCAN in our DFT code: both charges' relaxations, the points of both curves, and the searches for lower electronic states (160 atoms): 178 s on one H100.", "DD-r²SCAN relaxation of the perfect supercell, and band edges in the primitive cell, in our DFT code (160 atoms): 17 s on one H200.", "HISS in our DFT code: both charges' relaxations, the points of both curves, and the searches for lower electronic states (160 atoms): 205 s on one H100.", "HISS relaxation of the perfect supercell, and band edges in the primitive cell, in our DFT code (160 atoms): 34 s on one H200.", "r²SCAN in our DFT code: both charges' relaxations, the points of both curves, and the searches for lower electronic states (160 atoms): 572 s on 32 vCPUs (AMD EPYC 9755).", "r²SCAN relaxation of the perfect supercell, and band edges in the primitive cell, in our DFT code (160 atoms): 12 s on one H200."]}